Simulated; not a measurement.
{"formula": "Rh2TeO6", "space_group": "P4_2/mnm", "property": "refractive index and optical absorption", "method": {"name": "r²SCAN by independent particles, moved to HSE06's gap, without excitons, local fields, phonons or spin–orbit coupling", "program": "dft"}, "notes": ["The onsets share the error of HSE06's gap. In our tests on 13 compounds of Ru, Rh or Os without moments, to which it gave under 2.3 eV, HSE06's gap was always wider than the measured one, by 0.35 eV on average.", "Coordinates of k are in the reciprocal axes of the conventional cell.", "The remaining notes are on the crystal's structure and ground state.", "The ground state's two gaps alone don't show whether spin–orbit coupling has inverted the bands."], "caution": "Some of these results are doubtful; see the notes after them.", "values": {"refractive_index_at_long_wavelengths": 2.55, "electronic_permittivity": 6.49, "refractive_index_at_589_nm": 2.7, "refractive_index_at_589_nm_by_polarisation": {"across c": 2.6, "along c": 2.9}, "birefringence_at_long_wavelengths": 0.221, "birefringence_at_589_nm": 0.307, "abbe_number": null, "onset_of_direct_absorption_at_1_per_μm_eV": 1.81, "onset_above_band_gap_eV": 0.33, "onset_of_direct_absorption_at_10_per_μm_eV": 2.95, "direct_absorption_at_589_nm_per_μm": 1.4, "efficiency_of_an_ideal_solar_cell_0.5_μm_thick_by_direct_absorption_percent": 18.5}, "structure": {"cell": {"a": 4.585, "c": 9.327}, "sites": [["Rh", "4e", 0, 0, 0.3331], ["Te", "2a", 0, 0, 0], ["O", "4f", 0.3017, 0.3017, 0], ["O", "8j", 0.3094, 0.3094, 0.3373]], "relaxed_in": "r²SCAN", "starting_structure": "a calculated one from the Materials Project"}, "ground_state": {"method": "r²SCAN", "program": "dft", "energy_above_hull_meV_per_atom": 4, "magnetic_order": "none"}, "notes_on_the_results": {"notes": ["The shift to HSE06's gap, of 1.44 eV, is probably set by d or f levels. It would then be false for the other transitions, and this spectrum far from the real one.", "Every transition is moved up by 1.44 eV, which makes the least direct gap 1.71 eV, as in HSE06. The band gap in HSE06 is 1.48 eV, and without phonons nothing is absorbed between the two.", "The transition across r²SCAN's least direct gap, at a point near k = (0.28, 0.28, 0), is forbidden or nearly so: its Kane energy 2|p|²/m is under 0.01 eV. No transition at that point up to 3.0 eV higher has a mean Kane energy of 1 eV.", "Some polarisation reaches 1 per μm at 1.76 eV, and at 2.48 eV all of them do, a spread of 0.72 eV. By axis, it is first reached at 1.76 eV across c and 2.48 eV along c. In between, the strongest absorption falls back to 0.96 per μm, at 2.32 eV.", "Up to 9 eV, the mean ε₂, smoothed, has peaks of 0.44 at 2.0 eV, 5.7 at 4.5 eV and 8.8 at 7.1 eV.", "Light of 589 nm lies above the direct gap, so the index there is the real part of a complex one, which we haven't tested and which can change fast with the wavelength. The mean index rises by 0.1575 from 656 to 486 nm, for an Abbe number of 10.8, which doesn't count, since the crystal absorbs at or near those wavelengths.", "Sunlight (AM1.5G) offers 29.6 mA/cm² above the band gap of 1.48 eV, of which a film 500 nm thick on a mirror, with no reflection at its front, absorbs 17.2 by direct transitions. With only the radiative loss of a perfect absorber with that gap, a film's efficiency would be 18.5%. That is as uncertain as the absorption near the edge.", "The shift exceeds the gap that it corrects, so the strength of the absorption near the edge is uncertain. If p, d or f levels of Te form a band edge, spin–orbit coupling mixes them, which can brighten a weak or forbidden transition, though not one that parity forbids, and can shrink the spread between polarisations.", "The remaining notes are on the crystal's structure and ground state.", "In r²SCAN, a gap as narrow as this crystal's is often half the real one, or less."], "on_the_method": {"known_error": "In our test on pyrite, in which so large a shift was set by d levels, this method put the edge of absorption over 1 eV too high."}}, "run_times": {"this_property": ["HSE06 single point with band energies (18 atoms, 72 k-points, bands at 4 k-points): 27 s on 16 vCPUs (AMD EPYC).", "r²SCAN single point with independent-particle optics, 2 runs (18 atoms, 192 k-points): 16 s (1 k-point for the optics, 41 empty bands) and 7.2 min (67 empty bands) on 4 vCPUs (AMD EPYC).", "Together these used 37 vCPU-minutes."]}}